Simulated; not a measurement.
{"material": "amorphous SiO₂/largely crystalline HfO₂ with an oxide layer of 75% Lu and 25% Ti", "family": "dipole layers between amorphous silica and largely crystalline hafnia", "design": {"dopant": "Lu", "codopant": "Ti", "share": 25}, "added_cations_1e14_per_cm2": {"Lu": 5.44, "Ti": 1.81}, "method": "Learned potentials made this structure. NEP89 quenched the two films, and PET-MAD relaxed them, and then, with every mass set to 25 u, melted the middle of the stack at 5000 K, held it at 3200 K for 4.5 ps, cooled it to 1400 K in 9 ps and then to 100 K, and relaxed it. r²SCAN at 500 eV (PAW, Γ point, dipole correction) then relaxed it for up to 12 steps, towards 0.12 eV/Å. Atoms tagged 0 stayed where the potentials put them, and those tagged 2 moved as one body. The undoped stacks' and crystalline oxides' values were calculated beforehand in the DFT code, with the same PAW files. A threshold shift is the vacuum step of a blank, which is the same stack with a layer of HfO₂, less this stack's.", "check_against_measurements": "This method missed its check: for six elements, differences between mean shifts were 0.32 V off, where 0.25 was allowed and predicting no change gives 0.44. That supports a large change's direction, and not its size. The other quantities are unchecked. No measured shift was compared for Lu. Measured with Ti alone, in other stacks: about +0.25 V for 1 nm of its oxide (Maeng et al., Applied Physics Letters 96, 082905, 2010).", "limits": "There is no silicon channel, gate metal or fixed charge, and the layer was put at the interface by hand. The potentials have no explicit long-range electrostatics. PET-MAD's energies favour large dipoles more than r²SCAN's do, so it probably exaggerates differences between layers. The slab's free faces can set its gap. The melt's height is fixed by an assumed volume for each oxide, which the added thickness mostly repeats.", "note": "This is one small glass. Its step scatters from glass to glass by 0.6 to 1.2 V, depending on the layer, so only the mean of many is a prediction. A state's shares are as the DFT code divides it among the atoms, and another division would give other shares.", "zero_of_the_shifts": "The blank only adds HfO₂ to HfO₂, which should shift nothing, yet its vacuum step lies 0.26 ± 0.05 V from that of the stack with no layer, for an unknown cause. So the zero of these shifts is unsure by about that much, and those from the blank were mostly more negative than the measured ones. This layer's mean shift is negative from the blank and positive from the stack with no layer, so the calculation doesn't show which way it moves a threshold.", "threshold_shift_of_all_cells_V": {"mean": -0.221, "standard_error": 0.071, "cells": 128, "mean_from_the_stack_with_no_layer": 0.044}, "r2SCAN": {"vacuum_step_hafnia_less_silica_eV": -1.476, "slab_gap_eV": 3.137, "highest_filled_state_shares": {"O": 0.95, "Si": 0.0, "Hf": 0.04, "Lu": 0.0, "Ti": 0.0}, "lowest_empty_state_shares": {"O": 0.19, "Si": 0.01, "Hf": 0.02, "Lu": 0.0, "Ti": 0.77}, "threshold_shift_V": 0.181, "largest_force_left_eV_per_angstrom": 0.118, "dopants": {"Lu": {"effective_coordination_number": 5.05, "oxygen_bond_angstrom": 2.197, "share_of_its_oxygens_on_Si": 0.57, "share_of_its_oxygens_on_Hf": 0.5}, "Ti": {"effective_coordination_number": 4.46, "oxygen_bond_angstrom": 1.917, "share_of_its_oxygens_on_Si": 0.4, "share_of_its_oxygens_on_Hf": 0.5}}, "Si_O_Si_bridges": 38, "oxygens_on_one_Si": 20, "O_O_bonds": 0}, "structure_from_the_learned_potentials": {"cell_angstrom": [10.5, 10.5, 29.0], "elements": "O O Si O O O O Si O O O Si O O O Si O Si Si O O O O O O O Si O Si Si O O O Si O O Si O Si O Si O O O O Si O O Si O Si O O O O Si O O Si O O Si Si O O Si Si O Si Si O O O O Hf O O O O O O O O O Hf Hf O Hf Hf O O Hf O Hf O O O Hf O Hf Hf O O O O O O Hf Hf O O O Hf Hf O O Hf O Hf O O Hf O O O Hf O O O O Hf Hf O Hf O O O Hf O O O O Hf Hf Lu O O O Lu O O Lu Lu O Lu O O Lu O Ti O Ti O O O", "tags": "100010011000011001001011001001101010111110011001111100111000010011110011221211122212221211122112112121212221221112121211222212211112221121112121111111111111111111111", "positions_angstrom": [[6.355, 9.024, 9.901], [10.329, 9.98, 5.449], [3.38, 1.358, 6.152], [6.757, 5.049, 8.346], [2.519, 5.39, 14.312], [6.169, 8.656, 5.649], [4.841, 9.188, 7.831], [3.3, 8.889, 11.7], [2.276, 3.827, 12.163], [3.032, 5.545, 5.224], [8.821, 7.913, 5.525], [7.364, 7.682, 6.192], [7.902, 3.769, 6.377], [8.072, 7.067, 10.296], [3.018, 2.058, 10.35], [0.332, 0.782, 6.268], [10.494, 8.426, 7.558], [4.145, 2.093, 9.162], [10.331, 9.633, 8.647], [9.469, 2.91, 8.373], [9.231, 4.661, 10.551], [4.723, 3.605, 8.973], [5.136, 6.009, 10.071], [5.275, 0.93, 9.44], [10.488, 4.592, 6.669], [1.016, 7.548, 5.258], [10.177, 3.662, 9.693], [3.54, 8.05, 5.886], [9.413, 3.357, 6.813], [4.799, 6.513, 11.559], [8.065, 9.96, 12.576], [0.295, 0.471, 7.871], [0.406, 2.597, 10.704], [10.304, 8.426, 5.927], [3.385, 7.28, 11.581], [1.853, 0.997, 5.832], [8.883, 6.057, 11.334], [5.521, 2.673, 16.132], [1.864, 2.432, 11.43], [5.534, 8.706, 15.656], [4.776, 4.323, 19.343], [9.912, 2.078, 5.945], [6.963, 6.157, 5.889], [6.553, 3.884, 10.797], [0.878, 4.616, 9.138], [3.625, 4.202, 5.99], [1.872, 6.428, 7.39], [0.682, 9.477, 9.957], [7.668, 8.294, 9.309], [3.838, 9.497, 10.314], [5.831, 4.612, 9.586], [9.458, 1.468, 19.168], [3.558, 1.579, 7.759], [3.666, 2.724, 5.301], [0.798, 4.888, 17.749], [5.068, 9.811, 9.319], [3.958, 9.54, 13.075], [4.324, 0.111, 5.685], [2.386, 6.914, 5.906], [5.187, 4.408, 6.358], [7.48, 7.823, 7.792], [3.264, 4.513, 13.237], [4.714, 9.126, 6.23], [2.556, 3.998, 7.214], [8.008, 5.583, 12.702], [7.889, 0.723, 13.565], [4.082, 2.672, 15.379], [1.741, 1.369, 12.694], [6.7, 4.818, 6.735], [1.29, 4.928, 7.625], [4.285, 3.361, 13.92], [8.799, 9.477, 9.304], [6.427, 5.772, 23.712], [1.177, 8.526, 21.951], [1.978, 1.429, 16.759], [1.169, 5.798, 21.76], [9.926, 9.614, 20.06], [4.81, 2.674, 19.272], [7.452, 4.221, 14.812], [4.681, 8.528, 21.939], [4.68, 0.553, 21.754], [6.428, 0.522, 23.707], [6.403, 0.519, 14.23], [2.925, 5.773, 23.705], [9.93, 9.646, 22.248], [8.176, 1.809, 23.344], [3.217, 4.724, 19.878], [8.176, 7.058, 23.341], [0.851, 0.625, 19.695], [3.782, 0.24, 17.707], [8.058, 2.26, 13.067], [4.677, 1.81, 23.338], [4.676, 3.276, 21.949], [4.843, 0.69, 19.504], [6.211, 4.789, 20.089], [9.927, 8.21, 23.776], [6.798, 6.172, 16.052], [8.038, 10.363, 19.083], [6.425, 8.213, 23.763], [7.973, 6.183, 19.667], [4.677, 7.063, 23.333], [8.417, 7.966, 14.652], [6.425, 2.963, 23.773], [8.334, 2.853, 16.866], [1.173, 3.274, 21.948], [9.924, 5.769, 23.712], [8.183, 8.523, 21.951], [9.823, 9.354, 15.449], [9.922, 4.392, 22.241], [9.924, 2.961, 23.769], [4.854, 8.19, 18.443], [6.483, 0.673, 18.074], [10.165, 8.256, 18.454], [2.924, 4.394, 22.241], [1.642, 7.471, 19.034], [2.93, 8.212, 23.762], [2.944, 8.795, 18.286], [9.93, 0.52, 23.72], [9.914, 3.252, 18.175], [8.238, 4.886, 18.202], [2.925, 2.962, 23.768], [2.93, 9.645, 22.237], [8.183, 0.547, 21.763], [4.678, 5.798, 21.756], [0.217, 9.506, 13.672], [1.175, 1.809, 23.34], [2.932, 0.521, 23.705], [4.57, 5.157, 12.463], [3.104, 7.321, 16.668], [6.358, 9.996, 20.186], [6.83, 4.212, 16.778], [6.427, 4.394, 22.243], [8.174, 3.269, 21.949], [1.174, 7.06, 23.34], [9.923, 6.63, 19.656], [10.214, 4.169, 20.059], [8.174, 5.797, 21.759], [1.221, 5.518, 19.598], [5.107, 5.043, 17.841], [2.972, 10.061, 20.038], [1.173, 0.551, 21.759], [7.987, 8.027, 18.924], [6.434, 9.645, 22.238], [5.092, 7.145, 16.835], [5.511, 0.315, 16.217], [1.466, 2.156, 18.65], [0.295, 2.476, 16.385], [2.886, 3.221, 16.284], [6.589, 3.832, 12.818], [3.624, 1.101, 15.2], [1.17, 9.953, 18.081], [1.357, 5.977, 15.977], [9.254, 2.9, 14.97], [1.329, 10.455, 15.488], [10.104, 9.002, 11.68], [8.932, 0.685, 14.846], [1.795, 9.25, 12.091], [6.182, 8.934, 13.584], [10.077, 6.941, 11.887], [1.99, 10.334, 13.655], [9.827, 5.316, 15.074], [8.294, 6.101, 14.614], [5.903, 7.348, 12.329], [9.036, 9.734, 17.374], [0.146, 7.761, 16.516]]}, "structure_after_r2SCAN": {"cell_angstrom": [10.5, 10.5, 29.0], "elements": "O O Si O O O O Si O O O Si O O O Si O Si Si O O O O O O O Si O Si Si O O O Si O O Si O Si O Si O O O O Si O O Si O Si O O O O Si O O Si O O Si Si O O Si Si O Si Si O O O O Hf O O O O O O O O O Hf Hf O Hf Hf O O Hf O Hf O O O Hf O Hf Hf O O O O O O Hf Hf O O O Hf Hf O O Hf O Hf O O Hf O O O Hf O O O O Hf Hf O Hf O O O Hf O O O O Hf Hf Lu O O O Lu O O Lu Lu O Lu O O Lu O Ti O Ti O O O", "tags": "100010011000011001001011001001101010111110011001111100111000010011110011221211122212221211122112112121212221221112121211222212211112221121112121111111111111111111111", "positions_angstrom": [[6.375, 9.034, 9.896], [10.329, 9.98, 5.449], [3.38, 1.358, 6.152], [6.757, 5.049, 8.346], [2.622, 5.379, 14.259], [6.169, 8.656, 5.649], [4.841, 9.188, 7.831], [3.344, 8.874, 11.674], [2.333, 3.828, 12.113], [3.032, 5.545, 5.224], [8.821, 7.913, 5.525], [7.364, 7.682, 6.192], [7.902, 3.769, 6.377], [8.097, 7.065, 10.282], [3.048, 2.036, 10.335], [0.332, 0.782, 6.268], [10.494, 8.426, 7.558], [4.166, 2.088, 9.149], [10.331, 9.633, 8.647], [9.469, 2.91, 8.373], [9.24, 4.645, 10.542], [4.723, 3.605, 8.973], [5.134, 6.006, 10.03], [5.302, 0.933, 9.426], [10.488, 4.592, 6.669], [1.016, 7.548, 5.258], [10.188, 3.653, 9.683], [3.54, 8.05, 5.886], [9.413, 3.357, 6.813], [4.832, 6.518, 11.516], [8.148, 9.965, 12.501], [0.295, 0.471, 7.871], [0.436, 2.592, 10.687], [10.304, 8.426, 5.927], [3.412, 7.266, 11.557], [1.853, 0.997, 5.832], [8.909, 6.048, 11.308], [5.624, 2.677, 16.048], [1.897, 2.426, 11.399], [5.64, 8.695, 15.571], [4.894, 4.303, 19.259], [9.912, 2.078, 5.945], [6.963, 6.157, 5.889], [6.568, 3.883, 10.776], [0.881, 4.616, 9.137], [3.625, 4.202, 5.99], [1.872, 6.428, 7.39], [0.721, 9.474, 9.927], [7.681, 8.294, 9.305], [3.857, 9.496, 10.292], [5.834, 4.608, 9.574], [9.589, 1.47, 19.083], [3.558, 1.579, 7.759], [3.666, 2.724, 5.301], [0.918, 4.88, 17.669], [5.088, 9.814, 9.307], [4.008, 9.527, 13.038], [4.324, 0.111, 5.685], [2.386, 6.914, 5.906], [5.187, 4.408, 6.358], [7.48, 7.823, 7.792], [3.343, 4.498, 13.175], [4.714, 9.126, 6.23], [2.556, 3.998, 7.214], [8.03, 5.587, 12.667], [7.97, 0.732, 13.489], [4.178, 2.669, 15.314], [1.782, 1.374, 12.661], [6.7, 4.818, 6.735], [1.29, 4.928, 7.625], [4.365, 3.338, 13.841], [8.813, 9.474, 9.308], [6.567, 5.761, 23.615], [1.316, 8.515, 21.854], [2.07, 1.428, 16.67], [1.308, 5.787, 21.663], [10.056, 9.613, 19.97], [4.918, 2.655, 19.182], [7.536, 4.216, 14.76], [4.82, 8.517, 21.842], [4.819, 0.542, 21.658], [6.567, 0.511, 23.61], [6.474, 0.532, 14.13], [3.064, 5.762, 23.609], [10.069, 9.635, 22.152], [8.315, 1.798, 23.247], [3.346, 4.709, 19.803], [8.315, 7.046, 23.244], [0.98, 0.62, 19.604], [3.893, 0.229, 17.616], [8.158, 2.263, 12.99], [4.816, 1.799, 23.241], [4.815, 3.265, 21.852], [4.965, 0.667, 19.415], [6.341, 4.748, 19.991], [10.066, 8.199, 23.679], [6.916, 6.17, 16.01], [8.162, 10.379, 18.993], [6.564, 8.202, 23.666], [8.109, 6.179, 19.577], [4.816, 7.052, 23.236], [8.465, 7.965, 14.576], [6.564, 2.952, 23.676], [8.439, 2.842, 16.797], [1.312, 3.262, 21.851], [10.064, 5.758, 23.615], [8.322, 8.512, 21.854], [9.887, 9.342, 15.383], [10.062, 4.381, 22.144], [10.063, 2.95, 23.672], [4.967, 8.206, 18.356], [6.6, 0.678, 17.985], [10.278, 8.253, 18.376], [3.063, 4.383, 22.144], [1.757, 7.464, 18.946], [3.07, 8.201, 23.666], [3.051, 8.789, 18.186], [10.07, 0.509, 23.624], [10.028, 3.252, 18.093], [8.374, 4.883, 18.117], [3.064, 2.951, 23.672], [3.069, 9.634, 22.141], [8.322, 0.536, 21.666], [4.818, 5.786, 21.659], [0.255, 9.516, 13.613], [1.315, 1.798, 23.244], [3.071, 0.51, 23.608], [4.643, 5.167, 12.432], [3.214, 7.315, 16.592], [6.494, 9.99, 20.094], [6.939, 4.2, 16.723], [6.566, 4.383, 22.146], [8.313, 3.258, 21.852], [1.313, 7.048, 23.243], [10.05, 6.622, 19.57], [10.342, 4.165, 19.97], [8.314, 5.786, 21.663], [1.349, 5.515, 19.509], [5.214, 5.033, 17.765], [3.102, 10.041, 19.951], [1.312, 0.54, 21.663], [8.113, 8.008, 18.816], [6.573, 9.634, 22.141], [5.203, 7.145, 16.77], [5.603, 0.307, 16.143], [1.58, 2.153, 18.559], [0.398, 2.466, 16.283], [2.985, 3.229, 16.215], [6.627, 3.804, 12.794], [3.725, 1.103, 15.139], [1.292, 9.953, 17.992], [1.442, 5.978, 15.904], [9.344, 2.898, 14.893], [1.412, 10.428, 15.424], [10.14, 8.983, 11.638], [8.996, 0.68, 14.784], [1.835, 9.218, 12.063], [6.296, 8.926, 13.507], [10.119, 6.915, 11.857], [2.036, 10.316, 13.598], [9.911, 5.314, 15.013], [8.368, 6.096, 14.559], [5.946, 7.37, 12.245], [9.153, 9.742, 17.301], [0.246, 7.765, 16.432]]}, "run_times": ["melt and quench of 2 cells with the learned potential PET-MAD, 64 runs (165 atoms): 2,186 to 5,502 s each on 4 vCPUs (AMD EPYC, Intel Xeon).", "r²SCAN relaxation, 128 runs (165 atoms): 105 to 862 s each on 16 vCPUs (AMD EPYC, Intel Xeon).", "HSE06 single point, 4 runs (165 atoms): 472 to 562 s each on 16 vCPUs (AMD EPYC)."]}